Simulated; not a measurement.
{"formula": "SbSBr", "space_group": "Pnma", "property": "relaxed structure and ground state", "method": {"name": "PBEsol", "program": "dft", "in_general": "The crystal is relaxed with density functional theory in a plane-wave PAW code, using PBEsol, a GGA functional, with spin. DFT starts from a learned potential's guess (PET-MAD or PET-OMat) where that lies near the starting structure, and from the starting structure too where the guess goes far. A few collinear magnetic orders are tried wherever a moment survives, and the relaxation keeps the starting symmetry unless such an order lowers it. All this is at 0 K, for perfectly ordered crystals, without zero-point energy, spin–orbit coupling, a Hubbard U or long-range dispersion forces."}, "structure": {"cell": {"a": 8.157, "b": 3.911, "c": 9.856}, "sites": [["Sb", "4c", 0.1216, 0.25, 0.1331], ["S", "4c", 0.3337, 0.25, 0.4549], ["Br", "4c", 0.0225, 0.25, 0.6809]], "relaxed_in": "PBEsol", "starting_structure": "a measured one from the Crystallography Open Database", "before_relaxation": {"space_group": "Pnma", "cell": {"a": 8.178, "b": 3.934, "c": 9.7}, "sites": [["Sb", "4c", 0.1231, 0.25, 0.1321], ["S", "4c", 0.337, 0.25, 0.4518], ["Br", "4c", 0.0132, 0.25, 0.6768]]}}, "values": {"volume_Å3_per_atom": 26.2, "density_g_per_cm3": 4.94, "formation_energy_eV_per_atom": -0.465, "band_gap_eV": 1.59, "least_direct_gap_eV": 1.71, "magnetic_order": "none"}, "measured": ["Measured at an unlisted temperature: a = 8.178 Å, b = 3.934 Å and c = 9.700 Å (Inushima, Journal of Physics and Chemistry of Solids 60, 587, 1999; COD 1521208). The relaxed volume is 0.8% larger. In the measured cell, the relaxed fractional coordinates put every atom within 0.09 Å of its measured place."], "notes_on_the_results": {"notes": ["Relaxed SbSBr: space group Pnma, 12 atoms in the primitive cell, 26.20 Å³ per atom, 4.94 g/cm³", "Neighbours: Sb has 3 S (1 at 2.50 and 2 at 2.65 Å) and 2 Br at 2.93 Å. S has 3 Sb (1 at 2.50 and 2 at 2.65 Å). Br has 2 Sb at 2.93 Å (84° apart). The shortest Sb–Sb distance is 3.83 Å.", "The strongest bonds, judged by their lengths, form chains, and the shortest contact between those is S–Br at 3.38 Å.", "Formation energy: −0.465 eV per atom, from rhombohedral Sb (space group R-3m), orthorhombic S₈ (space group Fddd) and solid Br₂ (space group Cmce).", "Magnetism: no moments survive from a start with parallel spins.", "Band gap (PBEsol): 1.59 eV, indirect, from a point near k = (0, 0.22, 0) to a point near k = (0.25, 0, 0.33). The least direct gap is 1.71 eV, at a point near k = (0.21, 0, 0.32). Here k is in the reciprocal axes of the conventional cell."]}, "run_times": {"this_calculation": ["PBEsol single point (12 atoms, 36 k-points, spin-polarised): 24 s on 4 vCPUs (Intel Xeon).", "PBEsol relaxation (12 atoms, 36 k-points, 9 steps): 40 s on 4 vCPUs (Intel Xeon).", "PBEsol relaxation (12 atoms, 126 k-points, 2 steps): 5 s on 16 vCPUs (Intel Xeon).", "PBEsol single point with band energies, 3 runs (12 atoms, 36 k-points): from 13 s (bands at 7 k-points) to 51 s (bands at 33 k-points) on 4 vCPUs (Intel Xeon), summing to 99 s.", "Together these used 12 vCPU-minutes."]}}